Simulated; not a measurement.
{"formula": "C14H26MgO20S2", "space_group": "P-1", "property": "spin–orbit splittings at the band edges", "method": {"name": "r²SCAN with spin–orbit coupling", "program": "dft", "known_error": "In our tests on 11 semiconductors with no atom heavier than tellurium, r²SCAN's split-off energies were typically 5% under the measured ones (in Carrier and Wei, arXiv:cond-mat/0403409), while its gaps are usually too narrow, and its spin splittings have had only one test against measurement (Sakano et al., arXiv:1205.3005)."}, "notes": ["The bands, and so the gap, were made self-consistent with spin–orbit coupling, with no atom moved.", "The crystal has an inversion, which with time reversal keeps every level twofold, so no band's spins are split.", "Coordinates of k are in the reciprocal axes of the conventional cell.", "The remaining notes are on the crystal's structure and ground state.", "In a crystal of molecules, the gap in r²SCAN+rVV10 was typically 35 to 45% narrower than by G₀W₀ in our tests."], "values": {"r²SCAN_gap_without_the_coupling_eV": 3.21, "r²SCAN_gap_with_the_coupling_eV": 3.21, "valence_top_at": "near k = (0.46, 0, 0.42)", "conduction_bottom_at": "zone-boundary point k = (0.5, 0, 0)", "valence_spin_splitting_meV": 0, "valence_spin_splitting_coefficient_α_eV_Å": 0, "conduction_spin_splitting_meV": 0, "conduction_spin_splitting_coefficient_α_eV_Å": 0}, "structure": {"cell": {"a": 6.738, "b": 6.713, "c": 14.341, "alpha": 78.35, "beta": 77.04, "gamma": 70.46}, "sites": [["Mg", "1a", 0, 0, 0], ["H", "2i", 0.0101, 0.0145, 0.8083], ["H", "2i", 0.0547, 0.5937, 0.0971], ["H", "2i", 0.0762, 0.1747, 0.1366], ["H", "2i", 0.1362, 0.628, 0.7261], ["H", "2i", 0.1907, 0.2977, 0.9085], ["H", "2i", 0.2438, 0.7387, 0.3476], ["H", "2i", 0.3679, 0.1769, 0.442], ["H", "2i", 0.4014, 0.613, 0.5767], ["H", "2i", 0.378, 0.0659, 0.6748], ["H", "2i", 0.418, 0.8065, 0.9289], ["H", "2i", 0.4097, 0.8117, 0.0387], ["H", "2i", 0.493, 0.3946, 0.8248], ["H", "2i", 0.4985, 0.8433, 0.1709], ["C", "2i", 0.0512, 0.2277, 0.5224], ["C", "2i", 0.0835, 0.6683, 0.6567], ["C", "2i", 0.1212, 0.1694, 0.6164], ["C", "2i", 0.1338, 0.2742, 0.3485], ["C", "2i", 0.1684, 0.7125, 0.4827], ["C", "2i", 0.2002, 0.2226, 0.4373], ["C", "2i", 0.233, 0.6617, 0.573], ["O", "2i", -0.0063, 0.1768, 0.6939], ["O", "2i", -0.0038, 0.082, 0.1311], ["O", "2i", 0.0467, 0.2845, 0.9332], ["O", "2i", 0.2237, 0.3422, 0.1599], ["O", "2i", 0.3177, 0.7021, 0.4038], ["O", "2i", 0.3265, 0.8641, 0.9852], ["O", "2i", 0.329, 0.1087, 0.611], ["O", "2i", 0.4594, 0.3943, 0.2547], ["O", "2i", 0.4628, 0.0392, 0.243], ["O", "2i", 0.4585, 0.2729, 0.868], ["S", "2i", 0.3316, 0.2653, 0.2443]], "relaxed_in": "r²SCAN+rVV10", "starting_structure": "a measured one from the Crystallography Open Database"}, "ground_state": {"method": "r²SCAN+rVV10", "program": "dft", "energy_above_hull_meV_per_atom": 102, "magnetic_order": "none"}, "notes_on_the_results": {"notes": ["Without the coupling, neither edge is a threefold level that lies clear of the other bands, so no split-off energy is given."]}, "run_times": {"this_property": ["r²SCAN single point, 2 runs (63 atoms): 8 s (18 k-points) and 32 s (72 k-points) on 16 vCPUs (Intel Xeon).", "r²SCAN single point with band energies, 2 runs (63 atoms, 18 k-points): 19 s (bands at 29 k-points) and 45 s (bands at 89 k-points) on 16 vCPUs (Intel Xeon).", "r²SCAN+SOC single point with band energies (63 atoms, 18 k-points, with a search for the band edges over many further k-points): 50 s on 16 vCPUs (Intel Xeon).", "Together these used 41 vCPU-minutes."]}}